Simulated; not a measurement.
{"formula": "Sc2CBr2", "space_group": "R-3m", "property": "refractive index and optical absorption", "method": {"name": "r²SCAN+rVV10 by independent particles, moved to HSE06's gap, without excitons, local fields, phonons or spin–orbit coupling", "program": "dft", "known_error": "In our tests on 54 crystals with direct gaps over 1.2 eV, it missed the refractive index measured below the gap by 3% on average, while Abbe numbers were about a quarter too high, and absorption near the edge was often only half the measured."}, "notes": ["Local fields would lower the index and the absorption most for light polarised perpendicular to its layers. In our tests on four layered semiconductors, that index less the one within the layers was 0.2 to 0.6 too high, so a large birefringence may be half the real one, and a small one many times too small or of the wrong sign.", "The onsets share the error of HSE06's gap. In our tests on 150 semiconductors to which it gave 1 to 4 eV, HSE06 missed the measured gap by 0.3 eV on average, and was up to about 1 eV too narrow in ionic ones.", "Coordinates of k are in the reciprocal axes of the conventional cell."], "caution": "Some of these results are doubtful; see the notes after them.", "structure": {"cell": {"a": 3.504, "c": 28.023}, "sites": [["Sc", "6c", 0, 0, 0.3765], ["C", "3a", 0, 0, 0], ["Br", "6c", 0, 0, 0.225]], "relaxed_in": "r²SCAN+rVV10", "starting_structure": "a calculated one, made by putting other elements into a structure from the Materials Project or the Crystallography Open Database and relaxing it with the learned potential PET-OMat"}, "values": {"refractive_index_at_long_wavelengths": 2.67, "electronic_permittivity": 7.12, "refractive_index_at_589_nm": 3.6, "refractive_index_at_589_nm_by_polarisation": {"across c": 3.97, "along c": 2.78}, "birefringence_at_long_wavelengths": 0.255, "birefringence_at_589_nm": 1.193, "abbe_number": null, "onset_of_direct_absorption_at_1_per_μm_eV": 2.01, "onset_above_band_gap_eV": 0.51, "onset_of_direct_absorption_at_10_per_μm_eV": 2.05, "direct_absorption_at_589_nm_per_μm": 19, "efficiency_of_an_ideal_solar_cell_0.5_μm_thick_by_direct_absorption_percent": 15.6}, "ground_state": {"method": "r²SCAN+rVV10", "program": "dft", "energy_above_hull_meV_per_atom": 0, "magnetic_order": "none"}, "notes_on_the_results": {"notes": ["Every transition is moved up by 0.59 eV, which makes the least direct gap 2.01 eV, as in HSE06. The band gap in HSE06 is 1.51 eV, and without phonons nothing is absorbed between the two.", "The transition across r²SCAN+rVV10's least direct gap, at the zone-boundary point k = (0.5, 0, 0.5), is allowed: its Kane energy 2|p|²/m is 1.24 eV, as a mean over polarisations (1.9 across c and 0.00 along c).", "Some polarisation reaches 1 per μm at 2.01 eV, and at 2.30 eV all of them do, a spread of 0.29 eV. By axis, it is first reached at 2.01 eV across c and 2.30 eV along c.", "Up to 9 eV, the mean ε₂, smoothed by 0.1 eV, has peaks of 5.6 at 2.3 eV, 5.9 at 3.2 eV, 8.8 at 5.5 eV and 6.6 at 7.3 eV.", "Light of 589 nm lies above the direct gap, so the index there is the real part of a complex one, which we haven't tested and which can change fast with the wavelength. The mean index doesn't rise from 656 nm to 486, where it is 3.24 and 2.82, so it has no Abbe number.", "Sunlight (AM1.5G) offers 28.7 mA/cm² above the band gap of 1.51 eV, of which a film 500 nm thick on a mirror, with no reflection at its front, absorbs 14.3 by direct transitions. With only the radiative loss of a perfect absorber with that gap, a film's efficiency would be 15.6%. With so indirect a gap a real film also absorbs with a phonon's help, as silicon does, and could be far more efficient.", "Spin–orbit coupling, which is left out, narrows the band gap by 0.08 eV, and may move the onsets by as much.", "The remaining notes are on the crystal's structure and ground state.", "At its size, the gap in r²SCAN+rVV10 is typically 20 to 40% too narrow, by our tests, and can be under half the real one."]}, "run_times": {"this_property": ["HSE06 single point with band energies (5 atoms, 169 k-points, bands at 4 k-points): 8 s on 16 vCPUs (AMD EPYC).", "r²SCAN+rVV10 single point with independent-particle optics (5 atoms, 432 k-points, 50 bands, k·p interpolation between the k-points): 31 s on 4 vCPUs (Intel Xeon).", "r²SCAN+rVV10 single point with independent-particle optics (5 atoms, 432 k-points, 1 k-point for the optics, 18 empty bands): 14 s on 4 vCPUs (Intel Xeon).", "Together these used 5.1 vCPU-minutes."]}}